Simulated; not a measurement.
{"formula": "Ba3MgRu2O9", "space_group": "P6_3/mmc", "property": "surface energy and band edges", "of": {"face": "(1 0 -1 2)", "termination": "2 O, with half a plane of Ba4O4 at 0.72 Å, Ru at 1.23 Å and O at 1.98 Å beneath it as cut"}, "method": {"name": "r²SCAN on a slab, with HSE06 for the band edges that are marked so", "program": "dft"}, "notes": ["The cut isn't flat, but goes round some atoms.", "The cut breaks 32.0 Ba–O (2.89 to 2.94 Å) and 6.0 Mg–O (2.08 Å) bonds per nm², for the two new faces together.", "The slab is bare and stoichiometric. A learned potential (PET-OMat) chose its cut and starting positions, from which r²SCAN relaxed it, with its middle held.", "The remaining notes are on the crystal's structure and ground state.", "r²SCAN can choose the wrong magnetic order, or give one to a crystal that really has none."], "caution": "Some of these results are doubtful; see the notes after them.", "values": {"surface_energy_J_per_m2": null, "ionisation_energy_eV": null, "electron_affinity_eV": null}, "structure": {"cell": {"a": 5.773, "c": 14.167}, "sites": [["Ba", "2b", 0, 0, 0.25], ["Ba", "4f", "1/3", "2/3", 0.0905], ["Mg", "2a", 0, 0, 0], ["Ru", "4f", "1/3", "2/3", 0.6536], ["O", "6h", 0.5165, 0.033, 0.25], ["O", "12k", 0.1717, 0.3434, 0.5833]], "relaxed_in": "r²SCAN", "starting_structure": "a calculated one from the Materials Project", "slab": {"atoms": 150, "thickness_A": 20.4, "surface_cell": {"a": 5.77, "b": 17.34, "gamma": 90.0}}}, "ground_state": {"method": "r²SCAN", "program": "dft", "energy_above_hull_meV_per_atom": 0, "magnetic_order": "antiferromagnetic"}, "notes_on_the_results": {"notes": ["The slab, or the cell that it's set against, may not have kept the crystal's state of spins and orbitals, since the slab has under a quarter of that cell's gap. So its figures are unreliable, and none is given as a value.", "The remaining notes are on the crystal's structure and ground state.", "Without a U, the gap in r²SCAN of a compound with moments on an open d shell can be several times too narrow.", "The ground state leaves out spin–orbit coupling, which is strong on Ru, and can change or remove the moments, and with them the order and any gap."], "on_the_method": {"known_error": "None applies, since it gives no value."}}, "run_times": {"this_property": ["The learned potential PET-OMat, first guess at the structure, which DFT may not use (30 atoms): 9 s on 4 vCPUs (AMD EPYC).", "The learned potential PET-OMat, screening and relaxations of candidate slabs, 5 runs: from 1.9 min (at most 96 atoms, 1 face) to 13 min (at most 200 atoms, 9 faces) on 16 vCPUs (AMD EPYC), summing to 25 min.", "r²SCAN relaxation in a fixed cell, 8 runs (spin-polarised, cell with vacuum): from 71 s (60 atoms, 6 k-points, 7 steps) to 6.2 min (90 atoms, 21 k-points, 5 steps) on 16 vCPUs (AMD EPYC), summing to 30 min.", "r²SCAN relaxation in a fixed cell (150 atoms, 21 k-points, spin-polarised, cell with vacuum, 6 steps): 9.1 min on 32 vCPUs (AMD EPYC).", "r²SCAN single point, 17 runs (spin-polarised): from 44 s (60 atoms, 6 k-points, cell with vacuum) to 8.5 min (90 atoms, 40 k-points, cell with vacuum) on 16 vCPUs (AMD EPYC), summing to 43 min.", "r²SCAN single point (150 atoms, 40 k-points, spin-polarised, cell with vacuum): 14 min on 32 vCPUs (Intel Xeon).", "r²SCAN single point, 2 runs (30 atoms, spin-polarised): 31 s (32 k-points) and 87 s (40 k-points) on 4 vCPUs (AMD EPYC).", "HSE06 single point (30 atoms, 32 k-points, spin-polarised): 71 s on 16 vCPUs (AMD EPYC).", "r²SCAN single point with band energies (30 atoms, 32 k-points, bands at 1 k-point, spin-polarised): 29 s on 4 vCPUs (AMD EPYC).", "r²SCAN single point with band energies, 3 runs (bands at 18 k-points, spin-polarised, cell with vacuum): from 8.0 min (120 atoms, 15 k-points) to 13 min (150 atoms, 10 k-points) on 16 vCPUs (AMD EPYC), summing to 34 min.", "HSE06 single point (90 atoms, 8 k-points, spin-polarised, cell with vacuum): 22 min on 32 vCPUs (Intel Xeon).", "HSE06 single point, 3 runs (spin-polarised, cell with vacuum): from 4.2 min (60 atoms, 6 k-points) to 18 min (90 atoms, 6 k-points) on 16 vCPUs (AMD EPYC), summing to 28 min.", "Together these used 67 vCPU-hours.", "These runs were for 5 cuts of its faces together."]}}